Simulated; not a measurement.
{"property": "binding energies and charge levels of a defect pair", "host": "α-quartz SiO₂", "formula": "SiO2", "space_group": "P3_221", "defect": "Hf on a site of Si next to an interstitial O", "symbol": "Hf_Si–O_i", "method": "The defects' values and the gaps are calculated by DFT, and not measured. The main ones are the hybrid HSE06's, with PBE0's and r²SCAN's beside them where those were obtained. The program is the DFT code, a plane-wave PAW code, at 420 eV, with one mean-value k-point in each supercell. In every functional the cell is held at r²SCAN's lattice, and the host's sites and the distances between them are r²SCAN's. At each charge r²SCAN relaxed many starts in the small cell (sites, bonds made or broken, spins and random moves), and the best of those in the main cell. HSE06 then relaxed the best few at the charges that might be stable, with further starts where a carrier might settle on one atom. PBE0, whose gap is wider, relaxed HSE06's lowest states again. Charged cells have Kumagai and Oba's correction (Phys. Rev. B 89, 195205), by our own code, with the static permittivity. Band edges are the perfect crystal's in the same functional, a hybrid's from a coarse mesh plus r²SCAN's change to a fine one, and they aren't shifted to the measured gap. As a check of the size, r²SCAN's lowest structures were relaxed again in the large cell. There is no spin–orbit coupling, dispersion term or vibrational energy. Each run's spin is collinear and fixed. Open shells with no net spin were tried only on dangling bonds in a covalent crystal, or where some moments had turned over by themselves. Holes on separate anions were mostly tried only with parallel spins, so their net spin is undecided.", "known_error": "Against 60 measured levels of pairs, most of them in Si and none a deep one in an oxide, this method's HSE06 missed by 0.09 eV on average and by at most 0.42, so close levels or spins may be in the wrong order, and 14 of the 60 came out metastable or at or beyond a band's edge. Against 18 measured binding energies HSE06 missed by 0.21 eV on average and by at most 0.74, nearly always binding too strongly. Other functionals' values weren't checked against measurements. Levels in wide-gap oxides and nitrides are probably less sure, since they move with the share of exact exchange. The large cell moved about 95% of r²SCAN's levels and bindings by 0.09 eV or less, though it tends to move a layered host's further. Searching 61 defects again, with three times the random moves, found a lower state in HSE06 for 5 of them, by 0.2 to 0.5 eV, and at 7 of 183 stable charges.", "definitions": "The two parts are nearest neighbours of their kinds of site, and an interstitial lies beside its partner or on an atom beside it. A binding energy is the separate parts' energy less the pair's, so it's positive where they attract. At a fixed charge the parts share it in the cheapest way that their counted states allow, which may leave a hole (h⁺) or an electron (e⁻) to the crystal. At a given Fermi level each has its own stable charge, and electrons come and go at that level. A neutral defect is the lowest of its neutral state and its charged ones with their carriers given to the crystal, at the band's edge or self-trapped. Each charge has the lowest sites, shape and spin that were found for it, so a level may join states on unlike sites. Levels are thermodynamic. Stable charges, structures and unlabelled values are HSE06's. A level at or just beyond an edge is of a localised state, and may lie inside the real gap, above all where HSE06's is too narrow. Another functional's values are for the same charges, from its own valence band, and may lie outside its own gap. They're left out where no such state was obtained in it, or its lowest isn't counted. A state isn't counted if a carrier has over 30% of its weight spread on the far half of the atoms, so shallow, hydrogen-like levels are missing, and such a donor or acceptor shows as charged across the gap. Nor is one in which the host breaks down at an extreme charge, by joining its anions with more holes than the parts bring or by further atoms leaving their sites, though most that have a milder charge's shape do count, as do most pairs with v_O at +2. Such states weren't searched in full. A state's energy is its cell's less the perfect cell's, with its electrons exchanged at the valence band's top and no reservoir for its atoms. Its nearest atoms are in Å from its middle. An atom's moment is the spin in its share of the cell, which can be a neighbour's dangling bond's. A small v is a vacancy.", "notes_with_values_in_HSE06_unless_they_name_another_method": ["Some of these results are doubtful; see the notes after them."], "band_gap_eV": {"HSE06": 7.78, "PBE0": 8.55, "r2SCAN": 6.6}, "binding_energies": {"at_fixed_charge": [{"reaction": "Hf_Si(0) + O_i(+1) + h⁺ → Hf_Si–O_i(+2)", "doubt": "Undecided, since in HSE06 it would move by -0.5 eV with the rearranged states that aren't counted.", "binding_eV": {"HSE06": 1.79}}, {"reaction": "Hf_Si(0) + O_i(+1) → Hf_Si–O_i(+1)", "binding_eV": {"HSE06": 0.63, "PBE0": 0.64, "r2SCAN": 0.58, "r2SCAN_in_the_large_cell": 0.57}}, {"reaction": "Hf_Si(0) + O_i(0) → Hf_Si–O_i(0)", "binding_eV": {"HSE06": 0.32, "PBE0": 0.32, "r2SCAN": 0.38, "r2SCAN_in_the_large_cell": 0.35}}, {"reaction": "Hf_Si(0) + O_i(-1) → Hf_Si–O_i(-1)", "binding_eV": {"HSE06": 0.9, "PBE0": 0.91, "r2SCAN": 0.94, "r2SCAN_in_the_large_cell": 0.94}}, {"reaction": "Hf_Si(0) + O_i(-2) → Hf_Si–O_i(-2)", "binding_eV": {"HSE06": 1.11, "PBE0": 1.12, "r2SCAN": 1.15, "r2SCAN_in_the_large_cell": 1.21}}], "by_fermi_level_in_HSE06": [{"fermi_level": "the valence band's top", "reaction": "Hf_Si(0) + O_i(+1) → Hf_Si–O_i(+2) + e⁻", "doubt": "Undecided, since in HSE06 it would move by -0.5 eV with the rearranged states that aren't counted.", "binding_eV": {"HSE06": 1.79}}, {"fermi_level": "mid-gap", "reaction": "Hf_Si(0) + O_i(0) + e⁻ → Hf_Si–O_i(-1)", "binding_eV": {"HSE06": 0.66}}, {"fermi_level": "the conduction band's bottom", "reaction": "Hf_Si(0) + O_i(-2) → Hf_Si–O_i(-2)", "binding_eV": {"HSE06": 1.11}}], "between_neutral_defects_in_HSE06": {"binding_eV": {"HSE06": 0.32}, "with_their_carriers_in_the_crystal": []}}, "stable_charges_in_HSE06": [2, 1, 0, -1, -2], "charge_transition_levels": [{"transition": "(+2/+1)", "above_valence_band_eV": {"HSE06": 1.16, "PBE0": 1.55, "r2SCAN": 0.38, "r2SCAN_in_the_large_cell": 0.33}, "below_conduction_band_in_HSE06_eV": 6.63}, {"transition": "(+1/0)", "above_valence_band_eV": {"HSE06": 1.42, "PBE0": 1.82, "r2SCAN": 0.48, "r2SCAN_in_the_large_cell": 0.47}, "below_conduction_band_in_HSE06_eV": 6.36}, {"transition": "(0/-1)", "above_valence_band_eV": {"HSE06": 3.55, "PBE0": 3.95, "r2SCAN": 2.54, "r2SCAN_in_the_large_cell": 2.57}, "below_conduction_band_in_HSE06_eV": 4.23}, {"transition": "(-1/-2)", "above_valence_band_eV": {"HSE06": 4.35, "PBE0": 4.74, "r2SCAN": 3.58, "r2SCAN_in_the_large_cell": 3.56}, "below_conduction_band_in_HSE06_eV": 3.43}], "parts_alone": {"Hf_Si": {"stable_charges_in_HSE06": [0], "charge_transition_levels": [], "levels_at_or_just_beyond_an_edge_in_HSE06": [{"transition": "(0/-1)", "above_valence_band_eV": {"HSE06": 7.77, "PBE0": 8.18, "r2SCAN": 6.81, "r2SCAN_in_the_large_cell": 6.85}, "below_conduction_band_in_HSE06_eV": 0.01, "below_conduction_band_in_PBE0_eV": 0.37}]}, "O_i": {"stable_charges_in_HSE06": [1, 0, -1, -2], "charge_transition_levels": [{"transition": "(+1/0)", "above_valence_band_eV": {"HSE06": 1.12, "PBE0": 1.51, "r2SCAN": 0.28, "r2SCAN_in_the_large_cell": 0.25}, "below_conduction_band_in_HSE06_eV": 6.67}, {"transition": "(0/-1)", "above_valence_band_eV": {"HSE06": 4.13, "PBE0": 4.53, "r2SCAN": 3.1, "r2SCAN_in_the_large_cell": 3.17}, "below_conduction_band_in_HSE06_eV": 3.65}, {"transition": "(-1/-2)", "above_valence_band_eV": {"HSE06": 4.56, "PBE0": 4.95, "r2SCAN": 3.79, "r2SCAN_in_the_large_cell": 3.83}, "below_conduction_band_in_HSE06_eV": 3.22}]}}, "states": [{"method": "HSE06", "charge": 2, "stable_for_fermi_levels_eV": [0.0, 1.16], "net_spin_μB": 2, "structure": "One Hf lies between the sites, with 6 O at 1.90 to 2.64 Å. One O lies between the sites, with 1 O at 1.20 Å. A 4-fold site of Si is empty, 1.64 Å from the Hf and 1.83 Å from the O. Those two atoms are 3.44 Å apart. Its largest moments, in μB, are 1.16 on O and 0.72 on O.", "energy_eV": {"HSE06": -15651.099}, "of_which_Kumagai_Oba_correction_eV": 1.811, "nearest_atoms": ["Hf 0.56 -1.38 -0.80", "O -0.70 1.44 0.70", "O 0.16 1.16 1.48", "O -0.81 -0.12 -1.34", "O 1.87 0.00 -0.38", "O -0.22 -1.77 0.88", "O -0.45 -2.68 -2.32"], "next_state_found": {"method": "HSE06", "higher_by_eV": {"HSE06": 0.09}, "net_spin_μB": 2, "structure": "One O lies between the sites, with 1 O at 1.20 Å. One Hf lies between the sites, with 5 O at 1.89 to 2.33 Å. A 4-fold site of Si is empty, 1.91 Å from the O and 1.60 Å from the Hf. Those two atoms are 3.46 Å apart. Its largest moments, in μB, are 1.16 on O and 0.73 on O."}}, {"method": "HSE06", "charge": 1, "stable_for_fermi_levels_eV": [1.16, 1.42], "net_spin_μB": 1, "structure": "One Hf lies between the sites, with 6 O at 1.88 to 2.81 Å. One O lies between the sites, with 1 O at 1.32 Å. A 4-fold site of Si is empty, 1.56 Å from the Hf and 1.87 Å from the O. Those two atoms are 3.40 Å apart. Its largest moments, in μB, are 0.72 on O and 0.26 on O.", "energy_eV": {"HSE06": -15649.943}, "of_which_Kumagai_Oba_correction_eV": 0.582, "nearest_atoms": ["Hf 0.53 -1.33 -0.82", "O -0.69 1.40 0.79", "O 0.29 0.97 1.57", "O -0.78 -0.08 -1.48", "O 1.96 -0.08 -0.47", "O -0.29 -1.82 0.80", "O -0.43 -2.67 -2.36"], "next_state_found": {"method": "HSE06", "higher_by_eV": {"HSE06": 0.16}, "net_spin_μB": 1, "structure": "One Hf lies 0.80 Å from a 4-fold site of Si, with 6 O at 1.89 to 2.47 Å. One O lies between the sites, with 1 O at 1.32 Å and 1 Hf at 2.34 Å. Those two atoms are 2.34 Å apart. Its largest moments, in μB, are 0.69 on O and 0.28 on O."}}, {"method": "HSE06", "charge": 0, "stable_for_fermi_levels_eV": [1.42, 3.55], "net_spin_μB": 0, "structure": "One O lies between the sites, with 1 O at 1.50 Å, 1 Hf at 2.04 Å and 1 Si at 2.07 Å. One Hf lies on a 4-fold site of Si, with 5 O at 1.92 to 2.13 Å. Those two atoms are 2.04 Å apart.", "energy_eV": {"HSE06": -15648.519}, "of_which_Kumagai_Oba_correction_eV": 0, "nearest_atoms": ["O -0.31 0.97 0.03", "Hf 0.31 -0.97 -0.03", "O -1.17 0.19 0.98", "O -0.82 -2.33 -0.77", "O 1.42 -1.66 1.39", "O 1.55 -0.48 -1.41", "Si -0.74 1.47 1.99"], "next_state_found": {"method": "HSE06", "higher_by_eV": {"HSE06": 1.15}, "net_spin_μB": 2, "structure": "One O lies between the sites, with 5 O at 2.09 to 2.69 Å, 1 Hf at 2.24 Å and 2 Si at 2.64 to 2.69 Å. One Hf lies on a 4-fold site of Si, with 5 O at 1.91 to 2.24 Å. Those two atoms are 2.24 Å apart. Its largest moments, in μB, are 1.52 on O and 0.34 on O."}}, {"method": "HSE06", "charge": -1, "stable_for_fermi_levels_eV": [3.55, 4.35], "net_spin_μB": 1, "structure": "One O lies between the sites, with 1 Si at 1.78 Å, 1 Hf at 2.05 Å and 1 O at 2.05 Å. One O lies between the sites, with 1 Si at 1.68 Å, 1 Hf at 2.05 Å and 1 O at 2.05 Å. One Hf lies on a 4-fold site of Si, with 5 O at 1.95 to 2.05 Å. A 2-fold site of O is empty, 1.19 Å from the O, 1.04 Å from the O and 1.34 Å from the Hf. Its largest moments, in μB, are 0.57 on O and 0.44 on O.", "energy_eV": {"HSE06": -15644.966}, "of_which_Kumagai_Oba_correction_eV": 0.11, "nearest_atoms": ["O 0.27 1.08 -0.40", "O -0.82 -0.20 0.78", "Hf 0.63 -0.94 -0.47", "Si -0.27 1.30 1.28", "O 1.88 -1.69 0.82", "O -0.43 -2.36 -1.27", "O 1.88 -0.51 -1.93"], "next_state_found": {"method": "HSE06", "higher_by_eV": {"HSE06": 0.21}, "net_spin_μB": 1, "structure": "One Hf lies 0.32 Å from a 4-fold site of Si, with 5 O at 1.94 to 2.16 Å. One O lies between the sites, with 1 Si at 1.83 Å, 1 Hf at 2.16 Å and 2 O at 2.17 to 2.38 Å. Those two atoms are 2.16 Å apart. Its largest moments, in μB, are 0.81 on O and 0.10 on O."}}, {"method": "HSE06", "charge": -2, "stable_for_fermi_levels_eV": [4.35, 7.78], "net_spin_μB": 0, "structure": "One O lies between the sites, with 2 Si at 1.58 to 1.73 Å. One Hf lies 0.50 Å from a 4-fold site of Si, with 5 O at 1.95 to 2.07 Å. One O lies between the sites, with 1 Si at 1.69 Å and 1 Hf at 2.00 Å. A 2-fold site of O is empty, 1.09 Å from the O, 3.12 Å from the Hf and 1.30 Å from the O.", "energy_eV": {"HSE06": -15640.614}, "of_which_Kumagai_Oba_correction_eV": 0.866, "nearest_atoms": ["O -1.22 -0.79 1.21", "Hf 1.23 1.18 -1.57", "O 0.54 -0.06 -0.15", "Si 0.50 -0.72 1.40", "Si -2.14 -0.74 -0.06", "O 0.28 2.83 -1.15", "O 0.17 0.21 -2.91", "O 2.95 0.90 -0.58", "O 2.37 2.00 -3.09", "O -3.56 -1.29 0.52"], "next_state_found": {"method": "HSE06", "higher_by_eV": {"HSE06": 0.2}, "net_spin_μB": 0, "structure": "One O lies between the sites, with 1 Si at 1.72 Å and 1 Hf at 1.96 Å. One O lies between the sites, with 2 Si at 1.59 to 1.62 Å. One Hf lies 0.34 Å from a 4-fold site of Si, with 5 O at 1.96 to 2.06 Å. One O lies between the sites, with 1 Si at 1.56 Å and 1 Hf at 2.00 Å. A 2-fold site of O is empty, 1.51 Å from the O, 3.43 Å from the O and 1.35 Å from the Hf. A 2-fold site of O is empty, 4.04 Å from the O, 1.16 Å from the O and 3.48 Å from the Hf. The two empty sites are 2.62 Å apart."}}], "search": {"charges_tried": [-4, -3, -2, -1, 0, 1, 2], "r2SCAN_relaxations_in_the_small_cell": 504, "r2SCAN_relaxations_in_the_main_cell": 58, "HSE06_relaxations": 29}, "host_crystal": {"lattice": "relaxed in r²SCAN", "primitive_cell_Å": ["4.9208 0.0000 0.0000", "-2.4604 4.2615 0.0000", "0.0000 0.0000 5.4165"], "atoms_Å": ["Si 2.3079 0.0000 3.6110", "Si -1.1539 1.9987 1.8055", "Si 1.3064 2.2628 0.0000", "O -1.0889 3.1153 2.9720", "O 0.3069 1.7608 1.1665", "O 0.7820 3.6469 4.7775", "O 3.2424 0.6146 2.4444", "O 1.3715 1.1462 4.2499", "O 2.7673 2.5007 0.6389"], "static_permittivity_in_r2SCAN_xx_yy_zz": [4.4, 4.4, 4.6], "supercells": {"small": {"atoms": 72, "nearest_image_Å": 10.1}, "main": {"atoms": 144, "nearest_image_Å": 13, "matrix": [[-2, 1, 0], [-2, -3, 0], [2, 1, 2]], "k_point": [0.23, -0.23, -0.25]}, "large": {"atoms": 288, "nearest_image_Å": 16.9}}}, "notes_on_the_results": {"notes_with_values_in_HSE06_unless_they_name_another_method": ["Hf_Si–O_i(+1) was, in r²SCAN, 0.13 eV lower with its parts further apart, which isn't counted.", "Hf_Si(-2) has a state in which atoms of the host have left their sites to take the further electrons, which isn't counted. It would lie under the more positive charges for a Fermi level above 7.18 eV.", "O_i(+2) has a state in which atoms of the host have joined or left their sites to take the further holes, which isn't counted. It would lie under the less positive charges for a Fermi level below 0.49 eV."]}, "run_times": ["search of many r²SCAN relaxations, four at a time, in the small cell, 11 runs (72 to 73 atoms): 669 to 2,245 s each on 16 vCPUs (AMD EPYC).", "r²SCAN relaxation, in the main cell, 59 runs: 29 to 226 s each on 8 vCPUs (AMD EPYC, Intel Xeon).", "HSE06 band edges, in the primitive cell (9 atoms): 14 s on 32 vCPUs (AMD EPYC).", "r²SCAN band edges, in the primitive cell, 2 runs (9 atoms): 5 to 16 s each on 32 vCPUs (AMD EPYC).", "HSE06 relaxation, in the main cell, 30 runs: 5 to 24 s each on one H100.", "r²SCAN relaxation, in the large cell: 27 s on 32 vCPUs (AMD EPYC).", "r²SCAN relaxation, in the large cell, 5 runs: 7 to 11 s each on one H100.", "PBE0 relaxation, in the main cell, 6 runs: 5 to 7 s each on one H100.", "PBE0 band edges, in the primitive cell (9 atoms): 12 s on 32 vCPUs (AMD EPYC)."]}